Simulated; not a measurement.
{"formula": "VNi3", "space_group": "I4/mmm", "property": "relaxed structure and ground state", "method": {"name": "OFR2", "program": "VASP 6.6.1", "in_general": "The crystal is relaxed with density functional theory in VASP, a plane-wave PAW code, using OFR2, a meta-GGA functional that takes the density's Laplacian in place of the orbitals' kinetic energy, with spin. DFT starts from a learned potential's guess (PET-MAD or PET-OMat) where that lies near the starting structure, and from the starting structure too where the guess goes far. A few collinear magnetic orders are tried wherever a moment survives, and the relaxation keeps the starting symmetry unless such an order lowers it. All this is at 0 K, for perfectly ordered crystals, without zero-point energy, spin–orbit coupling, a Hubbard U or long-range dispersion forces. VASP gives the energies, forces and stresses, and our own optimiser moves the atoms and the cell, with the stress corrected for the finite cutoff. In our tests 14 of 17 magnets with up to four atoms gave a result, for 4 to 38 core-hours each, and most larger ones hadn't after three hours on 16 CPUs. Its stress missed its energy's slope by enough to move the volumes of elemental H, Mn and Fe by 4 to 5%, and its forces on Zr were noisy by up to 0.08 eV/Å. Two elements that it doesn't take here converged in it to energies that seem too low by over 0.1 eV per atom, and a compound could do the same.", "caveats": ["In our tests this functional took one or more elements, which it isn't run on, to energies that seem too low by over 0.1 eV per atom. A compound could do the same."]}, "structure": {"cell": {"a": 3.484, "c": 7.108}, "sites": [["V", "2a", 0, 0, 0], ["Ni", "2b", 0, 0, 0.5], ["Ni", "4d", 0, 0.5, 0.25]], "relaxed_in": "OFR2", "starting_structure": "a measured one from the Crystallography Open Database", "before_relaxation": {"space_group": "I4/mmm", "cell": {"a": 3.54, "c": 7.22}, "sites": [["V", "2a", 0, 0, 0], ["Ni", "2b", 0, 0, 0.5], ["Ni", "4d", 0, 0.5, 0.25]]}}, "values": {"volume_Å3_per_atom": 10.78, "density_g_per_cm3": 8.74, "formation_energy_eV_per_atom": -0.26, "band_gap_eV": 0.0, "magnetic_order": "none"}, "measured": ["Measured at an unlisted temperature: a = 3.540 Å and c = 7.220 Å (High Temp. Alloys: Theory Des., Conf. Proc., page 115, 1984; COD 1537762). The relaxed volume is 4.6% smaller."], "notes_on_the_results": {"notes": ["Relaxed VNi₃: space group I4/mmm, 4 atoms in the primitive cell, 10.78 Å³ per atom, 8.74 g/cm³", "Neighbours: V has 12 Ni (4 at 2.46 and 8 at 2.49 Å) [cuboctahedron]. Ni1 has 4 V at 2.46 Å and 8 Ni at 2.49 Å [cuboctahedron]. Ni2 has 8 Ni (4 at 2.46 and 4 at 2.49 Å) and 4 V at 2.49 Å [cuboctahedron]. The shortest V–V distance is 3.48 Å.", "Formation energy: −0.260 eV per atom, from bcc V (space group Im-3m) and ferromagnetic fcc Ni (space group Fm-3m).", "Magnetism: no moments. No lower state came from starting with parallel or opposed spins.", "Band gap (OFR2): none, so it is a metal. The density of states at the Fermi level, averaged over about 0.1 eV, is 0.58 per eV per atom."]}, "run_times": {"this_calculation": ["VASP, OFR2 single point, 6 runs (light settings): from 54 s (4 atoms, 600 k-points) to 4.7 min (8 atoms, 300 k-points, spin-polarised) on 4 vCPUs, summing to 12 min.", "VASP, OFR2 single point, 2 runs (8 atoms, 300 k-points, spin-polarised, light settings): 3.4 to 4.6 min each on 16 vCPUs (AMD EPYC).", "The learned potential PET-OMat, finite-difference Hessian to precondition DFT's relaxation, 2 runs (4 atoms): 7 to 8 s each on 4 vCPUs.", "VASP, OFR2 relaxation (4 atoms, 432 k-points, 3 steps): 3.7 min on 4 vCPUs (AMD EPYC).", "VASP, OFR2 relaxation (4 atoms, 15×15×15 k-mesh, 4 steps): 6.5 min on 16 vCPUs (AMD EPYC).", "VASP, OFR2 single point with band energies (4 atoms, 1,024 k-points, bands at 307 k-points): 1.8 min on 16 vCPUs (AMD EPYC).", "Together these used 5.4 vCPU-hours."]}}